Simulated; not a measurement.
{"formula": "MgSe", "space_group": "R-3m", "property": "phonon spectrum", "method": {"name": "harmonic phonons by finite displacements in r²SCAN+rVV10", "program": "Our DFT code for the forces and phonopy 4.13 for the interpolation, with our own scripts for the force constants and sums", "known_error": "In our tests of r²SCAN, 11 of 136 crystals with a measured structure had an imaginary mode, and in 7 crystals whose lowest mode was at 20i to 73i cm⁻¹, VASP's lay within 9 cm⁻¹ of it."}, "notes": ["The force constants are from frozen waves at 8 distinct wavevectors, on a superlattice that is at least 17 Å across.", "The LO–TO splitting is from Born charges and ε∞ found by perturbation theory in our DFT code with r²SCAN.", "The optical frequencies at Γ are without the shift of the longitudinal modes.", "The zone's boundary is listed only where a wave doubles the cell.", "The dispersion's lines are in the reciprocal axes of the conventional cell, and run from Γ up to the wave that doubles the primitive cell. A point with * is interpolated, which is least sure for the lowest branches, and can make a real mode imaginary. At ζ = 0 the longitudinal modes have their shift for that direction.", "A negative frequency is an imaginary one.", "Wavevectors q are in the reciprocal axes of the conventional cell.", "The remaining notes are on the crystal's structure and ground state.", "The gap in r²SCAN+rVV10 is typically 20 to 30% too narrow, by our tests."], "caution": "Some of these results are doubtful; see the notes after them.", "structure": {"cell": {"a": 4.323, "c": 21.577}, "sites": [["Mg", "6c", 0, 0, 0.2168], ["Se", "6c", 0, 0, 0.0923]], "relaxed_in": "r²SCAN+rVV10", "starting_structure": "a calculated one from the Alexandria database"}, "values": {"has_imaginary_modes": true, "most_imaginary_frequency_cm-1": -15, "most_imaginary_at": "q = (0, 0, 3/2)", "highest_frequency_cm-1": 365, "optical_frequencies_at_gamma_cm-1": [91, 91, 137, 215, 241, 298, 298, 302, 302], "highest_longitudinal_frequency_at_gamma_cm-1": 365, "frequencies_at_zone_boundary_cm-1": {"q = (0, 0, 3/2)": [-15, -15, 37, 91, 91, 133, 214, 275, 298, 298, 302, 302], "q = (0, 1/2, 1)": [46, 79, 101, 114, 157, 165, 203, 216, 285, 297, 328, 344], "q = (1/2, 0, 1/2)": [50, 75, 103, 113, 159, 164, 203, 215, 285, 297, 335, 337]}, "dispersion_cm-1": {"(ζ, 0, 0)": {"ζ = 0": [0, 0, 0, 91, 91, 137, 215, 241, 298, 302, 302, 365], "ζ = 3/8*": [46, 60, 107, 112, 147, 158, 204, 218, 286, 298, 326, 347], "ζ = 3/4": [38, 51, 91, 104, 132, 139, 205, 226, 291, 299, 332, 342], "ζ = 1*": [-13, -13, 32, 91, 91, 134, 214, 275, 298, 298, 302, 302], "ζ = 9/8*": [14, 35, 51, 95, 106, 134, 209, 244, 296, 302, 315, 332], "ζ = 3/2": [46, 79, 101, 114, 157, 165, 203, 216, 285, 297, 328, 344]}, "(ζ, ζ, 0)": {"ζ = 0": [0, 0, 0, 91, 91, 137, 215, 241, 298, 302, 302, 365], "ζ = 1/24*": [-9, 14, 32, 92, 96, 137, 214, 237, 297, 302, 306, 364], "ζ = 1/6*": [42, 56, 98, 114, 133, 145, 206, 219, 293, 300, 322, 349], "ζ = 1/4": [68, 78, 101, 132, 149, 161, 200, 212, 285, 300, 322, 337], "ζ = 1/3*": [83, 89, 92, 141, 160, 161, 203, 204, 281, 300, 322, 330], "ζ = 1/2": [46, 79, 101, 114, 157, 165, 203, 216, 285, 297, 328, 344]}, "(0, 0, ζ)": {"ζ = 0": [0, 0, 0, 91, 91, 137, 215, 274, 298, 298, 302, 302], "ζ = 3/8*": [-6, -6, 14, 91, 91, 137, 215, 274, 298, 298, 302, 302], "ζ = 3/4*": [-11, -11, 26, 91, 91, 135, 214, 274, 298, 298, 302, 302], "ζ = 9/8*": [-14, -14, 34, 91, 91, 134, 214, 275, 298, 298, 302, 302], "ζ = 3/2": [-15, -15, 37, 91, 91, 133, 214, 275, 298, 298, 302, 302]}}, "density_of_states": {"bin_width_cm-1": 20, "percent_of_modes": [1, 3, 6, 7, 6, 9, 7, 9, 3, 1, 13, 2, 0, 0, 15, 3, 11, 4, 0], "percent_imaginary": 0.2}, "mean_frequency_cm-1": null, "zero_point_energy_meV_per_atom": null, "vibrational_entropy_J_per_K_mol_atoms": null, "isochoric_heat_capacity_J_per_K_mol_atoms": null}, "ground_state": {"method": "r²SCAN+rVV10", "program": "our DFT code", "energy_above_hull_meV_per_atom": 146, "magnetic_order": "none"}, "notes_on_the_results": {"notes": ["There are imaginary modes at 1 of the 8 wavevectors that were calculated. The lowest calculated mode is 15i cm⁻¹ at q = (0, 0, 3/2). It has 77% of its kinetic energy on Se and 23% on Mg, and moves the atoms mostly perpendicular to c. So the crystal would probably distort at 0 K, unless zero-point motion prevents it. Heat can make such a structure stable, which harmonic phonons can't show.", "The sums over the modes don't count as values, since they need every mode to be real. With every imaginary mode, which is 0.2% of all, taken as a real one of the same size, the sums over the zone give a mean frequency of 191 cm⁻¹, a zero-point energy of 35.5 meV per atom, and at 298 K an entropy of 32.7 and a heat capacity of 22.9 J/(K·mol of atoms). The lowest gap in the spectrum runs from 166 to 198 cm⁻¹.", "The remaining notes are on the crystal's structure and ground state.", "The crystal lies 146 meV per atom above another structure of this formula, a measured one (COD 9008673) in space group Fm-3m."]}, "run_times": {"this_property": ["Our DFT code, r²SCAN+rVV10 single point, 5 runs (4 atoms, 256 k-points): 4 to 8 s each on 4 vCPUs (AMD EPYC), summing to 35 s.", "Our DFT code, r²SCAN+rVV10 single point, 24 runs: from 5 s (8 atoms, 128 k-points) to 41 s (16 atoms, 64 k-points) on 16 vCPUs, summing to 4.7 min.", "Our DFT code, r²SCAN DFPT permittivity and Born charges with their ground state (4 atoms, 108 k-points, further k-points of its own for the field's response): 9 s on 4 vCPUs (AMD EPYC).", "phonopy, phonon spectrum and thermal properties from given force constants (4 atoms): 2 s on 4 vCPUs (AMD EPYC).", "phonopy, phonon density of states from given force constants (4 atoms): 2 s on 4 vCPUs (AMD EPYC).", "phonopy, phonon dispersion from given force constants (4 atoms): 2 s on 4 vCPUs (AMD EPYC).", "Together these used 79 vCPU-minutes."]}}